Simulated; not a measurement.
{"formula": "HfZrAuIn", "space_group": "P4mm", "property": "electric field gradients and quadrupole couplings", "method": {"name": "r²SCAN", "program": "dft", "known_error": "These runs use's own PAW data, which differ from the ground state's."}, "notes": ["The gradients are for atoms at rest. Vzz is the tensor's principal value of largest size. A coupling is the size of eQVzz/h, for the isotope's tabulated quadrupole moment Q (Stone, IAEA, INDC(NDS)-0833, 2021).", "Spin–orbit coupling is left out, which can move the gradients at and beside Hf, Au and In. In our tests it moved some heavy elements' by next to nothing, and Bi's in Bi₂Se₃ by over half."], "caution": "Some of these results are doubtful; see the notes after them.", "structure": {"cell": {"a": 3.122, "c": 8.387}, "sites": [["Hf", "1a", 0, 0, 0], ["Zr", "1a", 0, 0, 0.4704], ["Au", "1b", 0.5, 0.5, 0.2291], ["In", "1b", 0.5, 0.5, 0.7367]], "relaxed_in": "r²SCAN", "starting_structure": "a calculated one from the Alexandria database"}, "values": {"sites": {"Hf": {"Vzz_1e21_V_per_m2": 11.0, "asymmetry": 0.0, "isotope": "177Hf", "quadrupole_coupling_size_MHz": 894, "highest_NQR_line_MHz": 192}, "Zr": {"Vzz_1e21_V_per_m2": 3.25, "asymmetry": 0.0, "isotope": "91Zr", "quadrupole_coupling_size_MHz": 13.8, "highest_NQR_line_MHz": 4.15}, "Au": {"Vzz_1e21_V_per_m2": -20.3, "asymmetry": 0.0, "Vzz_axis": "along c", "isotope": "197Au", "quadrupole_coupling_size_MHz": 269, "highest_NQR_line_MHz": 134}, "In": {"Vzz_1e21_V_per_m2": -13.8, "asymmetry": 0.0, "isotope": "115In", "quadrupole_coupling_size_MHz": 257, "highest_NQR_line_MHz": 42.9}}}, "ground_state": {"method": "r²SCAN", "program": "dft", "energy_above_hull_meV_per_atom": 84, "magnetic_order": "none"}, "notes_on_the_results": {"notes": ["By Löwdin's projections in the DFT code, Au's d orbitals hold 9.52 electrons, and dxy + dx²−y² − (dxz + dyz)/2 − dz² is +0.05, with z along the axis of Vzz. These counts move charge from anions to cations, so they compare only between sites with like neighbours, and to about 0.03 electron. A positive imbalance makes Vzz more positive, but uneven p orbitals, which aren't counted, often outweigh it.", "The gradient at Au is less sure than the known error says. Those of linear gold(I) were 11 to 38% too small, and those of square-planar gold(III) up to 1.9 mm/s off, most of all where the measured one is near zero.", "At Hf, Zr and In, a coarser mesh of k-points may change the gradient by up to a quarter, or by 0.04 × 10²¹ V/m² where it is small."]}, "run_times": {"this_property": ["r²SCAN single point with electric field gradients (4 atoms, 12,168 k-points): 1.7 min on 4 vCPUs (Intel Xeon).", "r²SCAN single point with electric field gradients on a coarser k-mesh as a check (4 atoms, 4,732 k-points): 76 s on 4 vCPUs (Intel Xeon).", "r²SCAN single point (4 atoms, 2,560 k-points): 34 s on 4 vCPUs (AMD EPYC).", "Together these used 14 vCPU-minutes."]}}